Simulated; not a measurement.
{"formula": "InAlAs2", "space_group": "P-4m2", "property": "Bader charges", "method": {"name": "r²SCAN+rVV10, with Bader's analysis of the density", "program": "our DFT code", "known_error": "In our tests on over 100 crystals, our DFT code's and VASP's mean charges of an element differed by 0.01 e in the median, and by about 0.3 e at most, in perchlorates, where our DFT code's match a calculation with all the electrons."}, "notes": ["A Bader charge is not an oxidation state: in a salt it's usually smaller, and in an alloy it also counts how the atoms share the space.", "Our own script averages the atoms' charges, and gives any maximum of the density on a bond between two like atoms of a non-metal or metalloid to those atoms.", "The remaining notes are on the crystal's structure and ground state.", "The gap in r²SCAN+rVV10 is typically 20 to 30% too narrow, by our tests."], "caution": "The crystal's structure or ground state is in some doubt; see the notes after the results.", "structure": {"cell": {"a": 4.144, "c": 5.875}, "sites": [["In", "1a", 0, 0, 0], ["Al", "1c", 0.5, 0.5, 0.5], ["As", "2g", 0, 0.5, 0.2714]], "relaxed_in": "r²SCAN+rVV10", "starting_structure": "a calculated one, made by putting other elements into a structure from the Materials Project or the Crystallography Open Database and relaxing it with the learned potential PET-OMat"}, "values": {"mean_charges_e": {"In": 0.83, "Al": 2.07, "As": -1.45}, "mean_basin_volumes_Å3": {"In": 22.6, "Al": 7.7, "As": 35.3}}, "ground_state": {"method": "r²SCAN+rVV10", "program": "our DFT code", "energy_above_hull_meV_per_atom": 12, "magnetic_order": "none"}, "notes_on_the_results": {"notes": ["The remaining notes are on the crystal's structure and ground state.", "Another structure of this formula, one from Alexandria in space group I-42d, lies 12 meV per atom below the crystal."]}, "run_times": {"this_property": ["Our DFT code, r²SCAN+rVV10 single point with Bader charges (4 atoms, 392 k-points): 8 s on 4 vCPUs (AMD EPYC)."]}}